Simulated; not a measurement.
{"formula": "ScHf2Si2", "space_group": "P4/mbm", "property": "Bader charges", "method": {"name": "r²SCAN, with Bader's analysis of the density", "program": "our DFT code", "known_error": "In our tests on over 100 crystals, our DFT code's and VASP's mean charges of an element differed by 0.01 e in the median, and by about 0.3 e at most, in perchlorates, where our DFT code's match a calculation with all the electrons."}, "notes": ["A Bader charge is not an oxidation state: in a salt it's usually smaller, and in an alloy it also counts how the atoms share the space.", "Our own script averages the atoms' charges, and gives any maximum of the density on a bond between two like atoms of a non-metal or metalloid to those atoms.", "Electrons between the atoms, as in an electride, count as an atom's unless the density has a maximum there.", "The values leave out spin–orbit coupling."], "caution": "The crystal's structure or ground state is in some doubt; see the notes after the results.", "values": {"mean_charges_e": {"Sc": 1.37, "Hf": 1.09, "Si": -1.78}, "mean_basin_volumes_Å3": {"Sc": 11.7, "Hf": 17.2, "Si": 22.5}}, "structure": {"cell": {"a": 7.018, "c": 3.695}, "sites": [["Sc", "2a", 0, 0, 0], ["Hf", "4h", 0.1709, 0.6709, 0.5], ["Si", "4g", 0.3759, 0.8759, 0]], "relaxed_in": "r²SCAN", "starting_structure": "a calculated one from the Alexandria database"}, "ground_state": {"method": "r²SCAN", "program": "our DFT code", "energy_above_hull_meV_per_atom": 54, "magnetic_order": "ferromagnetic", "kind_of_order_is_decided_in_this_method": false}, "notes_on_the_results": {"notes": ["The remaining notes are on the crystal's structure and ground state.", "The magnetic order is undecided, since a rougher run with opposed spins, which are slight within the atomic spheres, ended near or below parallel spins and wasn't followed up. DFT often gives a metal weak moments that the real one lacks, so this one's may not be real."]}, "run_times": {"this_property": ["Our DFT code, r²SCAN single point with Bader charges (10 atoms, 450 k-points, spin-polarised): 91 s on 4 vCPUs (AMD EPYC)."]}}